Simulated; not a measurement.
{"formula": "K2HgCdF6", "space_group": "P2_1/c", "property": "band gap", "method": {"name": "HSE06, without phonons or spin–orbit coupling, but for the values that name the coupling", "program": "dft", "known_error": "In our tests on 31 oxides and halides of Zn, Cd, Ga, In, Ge, Sn or Sb, HSE06's gap was nearly always narrower than the measured one, by 0.55 eV on average."}, "notes": ["The change that spin–orbit coupling makes to the gap is from HSE06 made self-consistent with it."], "values": {"band_gap_eV": 3.9, "gap_type": "direct", "valence_top_at": "Γ", "conduction_bottom_at": "Γ", "least_direct_gap_eV": 3.9, "band_gap_with_spin_orbit_eV": 3.82, "least_direct_gap_with_spin_orbit_eV": 3.82}, "structure": {"cell": {"a": 6.11, "b": 6.286, "c": 10.62, "beta": 125.1}, "sites": [["K", "4e", 0.2641, 0.0505, 0.7499], ["Hg", "2a", 0, 0, 0], ["Cd", "2d", 0.5, 0, 0.5], ["F", "4e", 0.1626, 0.0334, 0.2543], ["F", "4e", 0.256, 0.7023, 0.0471], ["F", "4e", 0.3507, 0.2121, 0.05]], "relaxed_in": "r²SCAN", "starting_structure": "a calculated one from the Alexandria database"}, "ground_state": {"method": "r²SCAN", "program": "dft", "energy_above_hull_meV_per_atom": 4, "band_gap_eV": 2.61, "band_gap_with_spin_orbit_eV": 2.53, "magnetic_order": "none"}, "run_times": {"this_property": ["HSE06 single point with band energies (20 atoms, 36 k-points, bands at 6 k-points): 24 s on 16 vCPUs (Intel Xeon).", "HSE06 single point (20 atoms, 12 k-points): 14 s on 16 vCPUs (Intel Xeon).", "HSE06+SOC single point (20 atoms, 12 k-points): 63 s on 16 vCPUs (Intel Xeon).", "Together these used 27 vCPU-minutes."]}}